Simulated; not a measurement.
{"formula": "BaCa5As4", "space_group": "C2/m", "property": "relaxed structure and formation energy", "method": {"name": "r²SCAN+rVV10", "program": "dft"}, "notes": ["A learned potential took the relaxation's first steps, and DFT finished it. No distortion of lower symmetry was looked for, except any that an order of spins or orbitals brings, so the crystal may be unstable against one.", "The hull is built from a list of measured and predicted phases of these elements, in the same method. Most of those were relaxed by a learned potential and then loosely by DFT, which in a few left the potential's cell as it was.", "A label such as Ca1 counts that element's sites, in the structure's order.", "The formation energy is relative to bcc Ba, fcc Ca and grey As.", "Our list of phases has no other structure of this formula, so none was compared."], "caution": "Some of these results are doubtful; see the notes after them.", "values": {"formation_energy_eV_per_atom": -1.291, "energy_above_hull_meV_per_atom": 107, "cohesive_energy_eV_per_atom": 3.85, "band_gap_eV": 1.04, "gap_is_direct": false, "least_direct_gap_eV": 1.1, "density_g_per_cm3": 3.45, "volume_Å3_per_atom": 30.67, "magnetic_order": "none", "dimensions_of_bonding": 3, "is_polar": false, "nearest_neighbours_Å": {"Ca–As": 2.83, "Ba–As": 3.24}, "neighbours": {"Ba": "6 As (4 at 3.24 and 2 at 3.68 Å) [BaAs₆ octahedron, uneven bonds]", "Ca1": "4 As at 2.99 Å [CaAs₄ square, angles 77 to 103°]", "Ca2": "4 As (1 at 2.83, 2 at 3.01 and 1 at 3.05 Å) [CaAs₄ tetrahedron, angles 102 to 117°]", "Ca3": "4 As (1 at 2.91, 2 at 3.00 and 1 at 3.14 Å) [CaAs₄, with angles of 98, 102, 103 and 123°]", "As1": "6 Ca at 3.00 to 3.14 Å and 1 Ba at 3.68 Å", "As2": "4 Ca (1 at 2.83, 1 at 2.91 and 2 at 2.99 Å) and 2 Ba at 3.24 Å"}, "shortest_distances_of_other_pairs_Å": {"Ca–Ca": 3.52, "Ba–Ca": 3.75}, "lowest_mixture_of_other_formulas": [{"formula": "Ca3As2", "space_group": "Pnma", "share_of_atoms": 0.5, "formation_energy_eV_per_atom": -1.382, "structure_is_from": "our own calculations"}, {"formula": "BaCa2As2", "space_group": "P-3m1", "share_of_atoms": 0.5, "formation_energy_eV_per_atom": -1.415, "structure_is_by_analogy": true}], "energy_above_that_mixture_meV_per_atom": 107}, "structure": {"cell": {"a": 17.552, "b": 4.68, "c": 7.497, "beta": 95.04}, "sites": [["Ba", "2a", 0, 0, 0], ["Ca", "2c", 0, 0, 0.5], ["Ca", "4i", 0.3252, 0, 0.0096], ["Ca", "4i", 0.336, 0, 0.5205], ["As", "4i", 0.1915, 0, 0.2427], ["As", "4i", 0.4529, 0, 0.2686]], "relaxed_in": "r²SCAN+rVV10", "before_relaxation": {"source": "a calculated one from the Alexandria database", "space_group": "C2/m", "cell": {"a": 18.003, "b": 4.684, "c": 7.559, "beta": 94.98}, "sites": [["Ba", "2a", 0, 0, 0], ["Ca", "2c", 0, 0, 0.5], ["Ca", "4i", 0.3247, 0, 0.0113], ["Ca", "4i", 0.3344, 0, 0.5189], ["As", "4i", 0.1921, 0, 0.2421], ["As", "4i", 0.4506, 0, 0.2702]]}}, "notes_on_the_results": {"notes": ["Through its 6 As, Ba shares edges with 2 Ba and 6 Ca, and corners with 16 Ca. Through its 4 As, Ca1 shares edges with 2 Ba and 2 Ca, and corners with 4 Ba and 8 Ca (Ca–As–Ca 78 to 124°). Through its 4 As, Ca2 shares edges with 2 Ba and 4 Ca, and corners with 1 Ba and 10 Ca (Ca–As–Ca 102 to 165°). Through its 4 As, Ca3 shares edges with 4 Ca, and corners with 5 Ba and 10 Ca (Ca–As–Ca 78 to 165°).", "No moments survive from a start with parallel spins.", "The band gap is indirect, from the zone-boundary point k = (1, 0, 0) to a point near k = (1, 0.42, 0). The least direct gap lies at the zone-boundary point k = (1, 0, 0). Here k is in the reciprocal axes of the conventional cell.", "At its size, the gap in r²SCAN+rVV10 is typically 20 to 40% too narrow, by our tests, and can be under half the real one."], "on_the_method": {"known_error": "On compounds with a large volume per atom in our tests, it missed measured formation enthalpies by 0.06 eV per atom and volumes by 1.7% on average. Its competing phases and elements may have used any of our builds. Put on one zero, their energies agreed within 0.13 meV per atom in nine of ten, but about one magnetic run in fifty ended in another state."}}, "run_times": {"relaxation_and_ground_state": ["The learned potential PET-MAD, first guess at the structure, which DFT may not use (10 atoms): 14 s on 4 vCPUs (AMD EPYC).", "r²SCAN+rVV10 single point (10 atoms, 36 k-points, spin-polarised): 17 s on 4 vCPUs (AMD EPYC).", "r²SCAN+rVV10 single point (10 atoms, 150 k-points): 8 s on 16 vCPUs (AMD EPYC).", "r²SCAN+rVV10 relaxation (10 atoms, 36 k-points, 6 steps): 10 s on 16 vCPUs (AMD EPYC).", "r²SCAN+rVV10 single point with band energies (10 atoms, 36 k-points, bands at 87 k-points): 11 s on 16 vCPUs (AMD EPYC).", "r²SCAN+rVV10 single point with band energies (10 atoms, 36 k-points, bands at 18 k-points): 14 s on 4 vCPUs (AMD EPYC).", "Together these used 11 vCPU-minutes."]}}